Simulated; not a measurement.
{"formula": "MnWO4", "space_group": "P2/c", "property": "magnetic order and moments", "units": {"net spin moment": "μB per formula unit", "spin moment of Mn": "μB"}, "notes": ["An atom's calculated moment is the spin within a sphere whose radius is about 0.4 of its shortest bond. That isn't what is measured: in an ionic crystal it leaves out part of the ion's spin, a tenth in one test. So no difference from a measured moment is worked out.", "The measured volume is a single paper's, mostly at room temperature, and other papers' can differ from it by 1 or 2%.", "A ground state's magnetic order is among collinear orders.", "A ground state's net spin moment is of the spins alone.", "A ground state's spin moment of Mn is of the spin within an atomic sphere.", "A hybrid's magnetic order is among a few collinear orders from r²SCAN's search.", "The starting structure is a measured one from the Crystallography Open Database, with 12 atoms in the primitive cell.", "The ground states with a U are in r²SCAN+U (U = 1.7 eV on Mn and 3 eV on W) and PBE+U (U = 3.9 eV on Mn and 6.2 eV on W).", "Each ground state has the lowest of a few collinear magnetic orders, which needn't be the real crystal's.", "A method without structure_from relaxed the crystal itself. Its time sums all of its runs on this crystal, with any search of magnetic orders. A method with structure_from starts from that ground state, whose runs its time leaves out, and so does one with relaxed_again_from, which then relaxes the crystal by its own method. Runs on elements and free atoms, which many crystals share, are mostly left out too. Machines differ, so like runs' times can differ severalfold. K-points are counted before symmetry."], "caution": "Some of these results are doubtful; see the notes after them.", "calculated": {"the local density approximation": [{"method": "LDA", "program": "our DFT code", "qualified_as": {"net spin moment": "in its own antiferromagnetic order"}, "values": {"magnetic order": "antiferromagnetic", "net spin moment": 0.0, "spin moment of Mn": 3.63}, "vCPU_hours": 4.7, "longest_run": "Our DFT code, LDA relaxation (48 atoms, 36 k-points, spin-polarised, 8 steps): 6.5 min on 16 vCPUs (Intel Xeon)"}], "GGAs": [{"method": "AM05", "program": "VASP 6.6.1", "qualified_as": {"net spin moment": "in its own antiferromagnetic order"}, "values": {"magnetic order": "antiferromagnetic", "net spin moment": 0.0, "spin moment of Mn": 3.88}}, {"method": "BLYP", "program": "our DFT code", "qualified_as": {"net spin moment": "in its own antiferromagnetic order"}, "values": {"magnetic order": "antiferromagnetic", "net spin moment": 0.0, "spin moment of Mn": 4.0}, "vCPU_hours": 4.0, "longest_run": "Our DFT code, BLYP relaxation (48 atoms, 18 k-points, spin-polarised, 7 steps): 5.7 min on 16 vCPUs (Intel Xeon)"}, {"method": "PBE", "program": "VASP 6.6.1", "qualified_as": {"net spin moment": "in its own antiferromagnetic order"}, "caution": "Some of these results are doubtful; see the notes after them.", "values": {"magnetic order": "antiferromagnetic", "net spin moment": 0.0, "spin moment of Mn": 3.97}, "notes_on_the_results": {"notes": ["By our own fit to the orders' energies, the Mn–Mn pairs at 3.27 Å favour opposed spins, yet this order has them parallel. So a non-collinear order, which this search leaves out, may be lower."]}}, {"method": "PBE", "program": "our DFT code", "qualified_as": {"net spin moment": "in its own antiferromagnetic order"}, "values": {"magnetic order": "antiferromagnetic", "net spin moment": 0.0, "spin moment of Mn": 3.96}, "vCPU_hours": 3.8, "longest_run": "Our DFT code, PBE single point with band energies (48 atoms, 64 k-points, bands at 38 k-points, spin-polarised): 4.1 min on 16 vCPUs (Intel Xeon)"}, {"method": "PBEsol", "program": "our DFT code", "qualified_as": {"net spin moment": "in its own antiferromagnetic order"}, "values": {"magnetic order": "antiferromagnetic", "net spin moment": 0.0, "spin moment of Mn": 3.83}, "vCPU_hours": 2.3, "longest_run": "Our DFT code, PBEsol relaxation (24 atoms, 36 k-points, spin-polarised, 7 steps): 76 s on 16 vCPUs (Intel Xeon)"}, {"method": "PBEsol", "program": "VASP 6.6.1", "qualified_as": {"net spin moment": "in its own antiferromagnetic order"}, "values": {"magnetic order": "antiferromagnetic", "net spin moment": 0.0, "spin moment of Mn": 3.84}}, {"method": "revPBE", "program": "our DFT code", "qualified_as": {"net spin moment": "in its own antiferromagnetic order"}, "values": {"magnetic order": "antiferromagnetic", "net spin moment": 0.0, "spin moment of Mn": 4.04}, "vCPU_hours": 4.1, "longest_run": "Our DFT code, revPBE single point with band energies (48 atoms, 64 k-points, bands at 49 k-points, spin-polarised): 3.9 min on 16 vCPUs (Intel Xeon)"}, {"method": "RPBE", "program": "our DFT code", "qualified_as": {"net spin moment": "in its own antiferromagnetic order"}, "values": {"magnetic order": "antiferromagnetic", "net spin moment": 0.0, "spin moment of Mn": 4.06}, "vCPU_hours": 4.4, "longest_run": "Our DFT code, RPBE single point with band energies (48 atoms, 64 k-points, bands at 49 k-points, spin-polarised): 4.5 min on 16 vCPUs (Intel Xeon)"}], "GGAs with dispersion forces": [{"method": "BEEF-vdW", "program": "VASP 6.6.1", "qualified_as": {"net spin moment": "in its own antiferromagnetic order"}, "values": {"magnetic order": "antiferromagnetic", "net spin moment": 0.0, "spin moment of Mn": 4.08}}, {"method": "optB86b-vdW", "program": "VASP 6.6.1", "qualified_as": {"net spin moment": "in its own antiferromagnetic order"}, "values": {"magnetic order": "antiferromagnetic", "net spin moment": 0.0, "spin moment of Mn": 3.9}}, {"method": "optB88-vdW", "program": "VASP 6.6.1", "qualified_as": {"net spin moment": "in its own antiferromagnetic order"}, "values": {"magnetic order": "antiferromagnetic", "net spin moment": 0.0, "spin moment of Mn": 3.92}}, {"method": "PBE+D3", "program": "our DFT code", "qualified_as": {"net spin moment": "in its own antiferromagnetic order"}, "caution": "Some of these results are doubtful; see the notes after them.", "values": {"magnetic order": "antiferromagnetic", "net spin moment": 0.0, "spin moment of Mn": 3.9}, "vCPU_hours": 1.4, "longest_run": "Our DFT code, PBE+D3 single point (12 atoms, 288 k-points, spin-polarised): 40 s on 4 vCPUs (Intel Xeon)"}, {"method": "rev-vdW-DF2", "program": "VASP 6.6.1", "qualified_as": {"net spin moment": "in its own antiferromagnetic order"}, "values": {"magnetic order": "antiferromagnetic", "net spin moment": 0.0, "spin moment of Mn": 3.89}}, {"method": "revPBE+D3", "program": "our DFT code", "qualified_as": {"net spin moment": "in its own antiferromagnetic order"}, "caution": "Some of these results are doubtful; see the notes after them.", "values": {"magnetic order": "antiferromagnetic", "net spin moment": 0.0, "spin moment of Mn": 3.94}, "vCPU_hours": 1.8, "longest_run": "Our DFT code, revPBE+D3 relaxation (12 atoms, 150 k-points, spin-polarised, 8 steps): 83 s on 16 vCPUs (Intel Xeon)", "notes_on_the_results": {"notes": ["The order that is lowest in the list has no final run to set against this one, so the pattern of the opposed spins is in doubt.", "By our own fit to the orders' energies, the Mn–Mn pairs at 3.25 Å favour opposed spins, yet this order has them parallel. So a non-collinear order, which this search leaves out, may be lower."]}}, {"method": "rVV10", "program": "VASP 6.6.1", "qualified_as": {"net spin moment": "in its own antiferromagnetic order"}, "values": {"magnetic order": "antiferromagnetic", "net spin moment": 0.0, "spin moment of Mn": 3.9}}, {"method": "vdW-DF-cx", "program": "VASP 6.6.1", "qualified_as": {"net spin moment": "in its own antiferromagnetic order"}, "values": {"magnetic order": "antiferromagnetic", "net spin moment": 0.0, "spin moment of Mn": 3.88}}, {"method": "vdW-DF2", "program": "VASP 6.6.1", "qualified_as": {"net spin moment": "in its own antiferromagnetic order"}, "values": {"magnetic order": "antiferromagnetic", "net spin moment": 0.0, "spin moment of Mn": 4.0}}, {"method": "vdW-DF3-opt2", "program": "VASP 6.6.1", "qualified_as": {"net spin moment": "in its own antiferromagnetic order"}, "values": {"magnetic order": "antiferromagnetic", "net spin moment": 0.0, "spin moment of Mn": 3.87}}], "meta-GGAs": [{"method": "LAK", "program": "VASP 6.6.1", "qualified_as": {"net spin moment": "in its own antiferromagnetic order"}, "values": {"magnetic order": "antiferromagnetic", "net spin moment": 0.0, "spin moment of Mn": 4.15}}, {"method": "MS2", "program": "VASP 6.6.1", "qualified_as": {"net spin moment": "in its own antiferromagnetic order"}, "values": {"magnetic order": "antiferromagnetic", "net spin moment": 0.0, "spin moment of Mn": 4.02}}, {"method": "revTPSS", "program": "VASP 6.6.1", "qualified_as": {"net spin moment": "in its own antiferromagnetic order"}, "values": {"magnetic order": "antiferromagnetic", "net spin moment": 0.0, "spin moment of Mn": 3.95}}, {"method": "r²SCAN", "program": "our DFT code", "qualified_as": {"net spin moment": "in its own antiferromagnetic order"}, "values": {"magnetic order": "antiferromagnetic", "net spin moment": 0.0, "spin moment of Mn": 4.08}, "vCPU_hours": 2.9, "longest_run": "Our DFT code, r²SCAN relaxation (24 atoms, 36 k-points, spin-polarised, 5 steps): 2.3 min on 16 vCPUs (Intel Xeon)"}, {"method": "r²SCAN", "program": "VASP 6.6.1", "qualified_as": {"net spin moment": "in its own antiferromagnetic order"}, "values": {"magnetic order": "antiferromagnetic", "net spin moment": 0.0, "spin moment of Mn": 4.08}}, {"method": "r²SCAN", "program": "ABINIT 10.8.3", "qualified_as": {"net spin moment": "in its own antiferromagnetic order"}, "caution": "Some of these results are doubtful; see the notes after them.", "values": {"magnetic order": "antiferromagnetic", "net spin moment": 0.0, "spin moment of Mn": 4.08}, "notes_on_the_results": {"notes": ["By our own fit to the orders' energies, the couplings compete. So a non-collinear order, which this search leaves out, may be lower."]}}, {"method": "r²SCAN+D3", "program": "our DFT code", "qualified_as": {"net spin moment": "in its own antiferromagnetic order"}, "caution": "Some of these results are doubtful; see the notes after them.", "values": {"magnetic order": "antiferromagnetic", "net spin moment": 0.0, "spin moment of Mn": 4.06}, "vCPU_hours": 2.5, "longest_run": "Our DFT code, r²SCAN+D3 single point with band energies (24 atoms, 150 k-points, bands at 95 k-points, spin-polarised): 1.9 min on 16 vCPUs (Intel Xeon)"}, {"method": "r²SCAN+D4", "program": "our DFT code", "qualified_as": {"net spin moment": "in its own antiferromagnetic order"}, "values": {"magnetic order": "antiferromagnetic", "net spin moment": 0.0, "spin moment of Mn": 4.07}, "vCPU_hours": 2.6, "longest_run": "Our DFT code, r²SCAN+D4 relaxation (24 atoms, 36 k-points, spin-polarised, 8 steps): 96 s on 16 vCPUs (Intel Xeon)"}, {"method": "r²SCAN+rVV10", "program": "our DFT code", "qualified_as": {"net spin moment": "in its own antiferromagnetic order"}, "values": {"magnetic order": "antiferromagnetic", "net spin moment": 0.0, "spin moment of Mn": 4.05}, "vCPU_hours": 3.1, "longest_run": "Our DFT code, r²SCAN+rVV10 single point (12 atoms, 300 k-points, spin-polarised): 2.4 min on 16 vCPUs (Intel Xeon)"}, {"method": "SCAN", "program": "VASP 6.6.1", "qualified_as": {"net spin moment": "in its own antiferromagnetic order"}, "values": {"magnetic order": "antiferromagnetic", "net spin moment": 0.0, "spin moment of Mn": 4.07}}], "functionals with a Hubbard U": [{"method": "PBE+U", "program": "our DFT code", "qualified_as": {"net spin moment": "in its own antiferromagnetic order"}, "values": {"magnetic order": "antiferromagnetic", "net spin moment": 0.0, "spin moment of Mn": 4.22}, "vCPU_hours": 1.2, "longest_run": "Our DFT code, PBE+U single point (12 atoms, 256 k-points, spin-polarised): 1.8 min on 4 vCPUs (Intel Xeon)"}, {"method": "r²SCAN+U", "program": "our DFT code", "qualified_as": {"net spin moment": "in its own antiferromagnetic order"}, "values": {"magnetic order": "antiferromagnetic", "net spin moment": 0.0, "spin moment of Mn": 4.18}, "vCPU_hours": 1.9, "longest_run": "Our DFT code, r²SCAN+U single point with band energies (24 atoms, 150 k-points, bands at 95 k-points, spin-polarised): 96 s on 16 vCPUs (Intel Xeon)"}, {"method": "PBEsol with its own U and V", "program": "our DFT code", "structure_from": "r²SCAN+U", "calculation": "linear response for U and V", "magnetic_order_of_its_ground_state": "antiferromagnetic", "values": {"spin moment of Mn": 4.21}, "vCPU_hours": 2.3, "longest_run": "Our DFT code, PBEsol+U+V self-consistent Hubbard parameters by DFPT with ground states and bands (24 atoms, 8 k-points, 4-point q-mesh, spin-polarised): 4.3 min on 32 vCPUs (AMD EPYC)"}, {"method": "r²SCAN with its own U and V", "program": "our DFT code", "structure_from": "r²SCAN+U", "calculation": "linear response for U and V in r²SCAN", "magnetic_order_of_its_ground_state": "antiferromagnetic", "values": {"spin moment of Mn": 4.26}, "vCPU_hours": 142, "longest_run": "Our DFT code, r²SCAN+U+V self-consistent Hubbard parameters by finite-difference linear response in the cell and a supercell, with ground states and bands (192 atoms, 2 k-points, spin-polarised): 2.4 h on 60 vCPUs (Intel Xeon)"}], "hybrid functionals": [{"method": "B3LYP", "program": "our DFT code", "qualified_as": {"net spin moment": "in its own antiferromagnetic order"}, "values": {"magnetic order": "antiferromagnetic", "net spin moment": 0.0, "spin moment of Mn": 4.19}, "vCPU_hours": 19, "longest_run": "Our DFT code, B3LYP relaxation (24 atoms, 24 k-points, spin-polarised, 7 steps): 35 min on 16 vCPUs (Intel Xeon)"}, {"method": "HSE06", "program": "our DFT code", "qualified_as": {"net spin moment": "in its own antiferromagnetic order"}, "values": {"magnetic order": "antiferromagnetic", "net spin moment": 0.0, "spin moment of Mn": 4.2}, "vCPU_hours": 18, "longest_run": "Our DFT code, HSE06 single point with band energies (24 atoms, 30 k-points, bands at 6 k-points, spin-polarised): 18 min on 16 vCPUs (Intel Xeon)"}, {"method": "HSE06+D3", "program": "our DFT code", "qualified_as": {"net spin moment": "in its own antiferromagnetic order"}, "caution": "Some of these results are doubtful; see the notes after them.", "values": {"magnetic order": "antiferromagnetic", "net spin moment": 0.0, "spin moment of Mn": 4.17}, "vCPU_hours": 15, "longest_run": "Our DFT code, HSE06+D3 relaxation (24 atoms, 24 k-points, spin-polarised, 6 steps): 14 min on 16 vCPUs (Intel Xeon)"}, {"method": "HSEsol", "program": "our DFT code", "qualified_as": {"net spin moment": "in its own antiferromagnetic order"}, "values": {"magnetic order": "antiferromagnetic", "net spin moment": 0.0, "spin moment of Mn": 4.15}, "vCPU_hours": 22, "longest_run": "Our DFT code, HSEsol relaxation (24 atoms, 24 k-points, spin-polarised, 6 steps): 34 min on 16 vCPUs (Intel Xeon)"}, {"method": "PBE0", "program": "our DFT code", "qualified_as": {"net spin moment": "in its own antiferromagnetic order"}, "values": {"magnetic order": "antiferromagnetic", "net spin moment": 0.0, "spin moment of Mn": 4.2}, "vCPU_hours": 23, "longest_run": "Our DFT code, PBE0 relaxation (24 atoms, 24 k-points, spin-polarised, 7 steps): 35 min on 16 vCPUs (Intel Xeon)"}, {"method": "r²SCAN0", "program": "our DFT code", "qualified_as": {"net spin moment": "in its own antiferromagnetic order"}, "values": {"magnetic order": "antiferromagnetic", "net spin moment": 0.0, "spin moment of Mn": 4.23}, "vCPU_hours": 15, "longest_run": "Our DFT code, r²SCAN0 relaxation (24 atoms, 24 k-points, spin-polarised, 8 steps): 21 min on 16 vCPUs (Intel Xeon)"}, {"method": "r²SCANh", "program": "our DFT code", "qualified_as": {"net spin moment": "in its own antiferromagnetic order"}, "values": {"magnetic order": "antiferromagnetic", "net spin moment": 0.0, "spin moment of Mn": 4.16}, "vCPU_hours": 13, "longest_run": "Our DFT code, r²SCANh relaxation (24 atoms, 24 k-points, spin-polarised, 6 steps): 12 min on 16 vCPUs (Intel Xeon)"}]}, "without_a_value": [{"methods": ["r²SCAN-L in VASP"], "why": "Our set-up doesn't run it."}, {"methods": ["OFR2 in VASP"], "why": "Our set-up doesn't run it."}], "notes_on_the_results": {"notes_on_several_methods": [{"methods": ["PBE+D3", "revPBE+D3", "r²SCAN+D3", "HSE06+D3"], "note": "D3's coefficients change steeply with this crystal's size, which may have given it a false cell, energy, modulus or magnetic order."}]}}